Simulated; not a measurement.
{"formula": "BeCdGe2As4", "space_group": "I-4", "property": "second-order optical susceptibility", "method": {"name": "r²SCAN perturbation theory to third order, for the electrons at low frequency with the ions held", "program": "The DFT code, with our own scripts for the figures over directions", "known_error": "In our tests on CdTe, ZnGeP₂, GaAs and ZnO, whose gaps in r²SCAN are under 1.5 eV, the largest entries were 1.2, 1.2, 1.35 and 3.2 times those measured with infrared light (ZnO's by Zu et al., arXiv:2304.14532), and a smaller entry was far rougher."}, "notes": ["The response has local fields but no excitons, and keeps r²SCAN's own gap, which is about 0.6 eV on its k-mesh, though a mesh can miss the band edges.", "d is half of χ⁽²⁾, in Voigt's notation with x, y and z along a, b and c. Symmetry, and Kleinman's at low frequency, gives the entries that aren't listed, and all change sign in the inverted crystal.", "A powder's d is Kurtz and Perry's root mean square over orientations, which ignores phase matching. The largest d is a size, without its sign."], "structure": {"cell": {"a": 5.66, "c": 11.203}, "sites": [["Be", "2a", 0, 0, 0], ["Cd", "2c", 0, 0.5, 0.25], ["Ge", "2b", 0, 0, 0.5], ["Ge", "2d", 0, 0.5, 0.75], ["As", "8g", 0.2254, 0.2497, 0.8849]], "relaxed_in": "r²SCAN", "starting_structure": "a calculated one from the Open Quantum Materials Database"}, "values": {"powder_d_pm_per_V": 137, "largest_d_with_pump_and_harmonic_polarised_alike_pm_per_V": 187, "light_polarised_for_that_d": "at θ = 55° from z and φ = 39° from x", "d_pm_per_V": {"d14": -159, "d31": -33.2}, "refractive_indices_for_light_polarised": {"across c": 3.585, "along c": 3.65}, "miller_ratio_pm_per_V": 0.079}, "ground_state": {"method": "r²SCAN", "program": "dft", "energy_above_hull_meV_per_atom": 39, "magnetic_order": "none"}, "notes_on_the_results": {"notes": ["Miller's ratio is the powder's d over the cube of the mean linear susceptibility. The run bounds its own numerical error at 0.11 pm/V in an entry of d.", "The remaining notes are on the crystal's structure and ground state.", "At its size, the gap in r²SCAN is typically 20 to 40% too narrow, by our tests, and can be under half the real one."]}, "run_times": {"this_property": ["r²SCAN DFPT Raman tensors and χ⁽²⁾ with their ground state (8 atoms, 4×4×4 k-mesh, 8×8×8 k-mesh for the density and further k-points of its own for the field's response): 27 min on 16 vCPUs (AMD EPYC)."]}}